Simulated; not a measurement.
{"formula": "Ti3Zn2Al4", "space_group": "C2/m", "property": "relaxed structure and formation energy", "method": {"name": "r²SCAN", "program": "dft", "known_error": "On alloys and other crystals with few anions or none in our tests, it missed measured formation enthalpies by 0.05 eV per atom and volumes by 1.5% on average. Its competing phases and elements may have used any of our builds. Put on one zero, their energies agreed within 0.13 meV per atom in nine of ten, but about one magnetic run in fifty ended in another state."}, "notes": ["A learned potential took the relaxation's first steps, and DFT finished it. No distortion of lower symmetry was looked for, except any that an order of spins or orbitals brings, so the crystal may be unstable against one.", "The hull is built from a list of measured and predicted phases of these elements, in the same method. Most of those were relaxed by a learned potential and then loosely by DFT, which in a few left the potential's cell as it was.", "In our tests the cohesive energies of 22 transition metals missed by 0.4 eV per atom on average, and a compound carries its elements' errors in proportion.", "The states at the Fermi level are averaged over about 0.1 eV.", "A label such as Ti1 counts that element's sites, in the structure's order.", "The formation energy is relative to ω-Ti (lower in r²SCAN than its usual form), hcp Zn and fcc Al.", "Our list of phases has no other structure of this formula, so none was compared."], "structure": {"cell": {"a": 9.449, "b": 4.278, "c": 7.968, "beta": 120.06}, "sites": [["Ti", "2a", 0, 0, 0], ["Ti", "4i", 0.3354, 0, 0.3318], ["Zn", "4i", 0.3879, 0, 0.7195], ["Al", "4i", 0.06, 0, 0.3895], ["Al", "4i", 0.2813, 0, 0.9421]], "relaxed_in": "r²SCAN", "before_relaxation": {"source": "a calculated one from the Alexandria database", "space_group": "C2/m", "cell": {"a": 9.513, "b": 4.304, "c": 8.015, "beta": 120.05}, "sites": [["Ti", "2a", 0, 0, 0], ["Ti", "4i", 0.3354, 0, 0.3315], ["Zn", "4i", 0.388, 0, 0.7198], ["Al", "4i", 0.0597, 0, 0.3896], ["Al", "4i", 0.2806, 0, 0.9419]]}}, "values": {"formation_energy_eV_per_atom": -0.369, "energy_above_hull_meV_per_atom": 50, "cohesive_energy_eV_per_atom": 3.85, "band_gap_eV": 0.0, "states_at_fermi_level_per_eV_per_atom": 0.39, "unenhanced_sommerfeld_coefficient_mJ_per_K2_per_mol_of_atoms": 0.91, "density_g_per_cm3": 4.55, "volume_Å3_per_atom": 15.49, "magnetic_order": "none", "dimensions_of_bonding": 3, "is_polar": false, "nearest_neighbours_Å": {"Zn–Al": 2.44, "Ti–Zn": 2.84, "Ti–Al": 2.85}, "neighbours": {"Ti1": "8 Al (4 at 2.85, 2 at 2.86 and 2 at 2.92 Å), 4 Zn at 2.88 Å and 2 Ti at 2.94 Å", "Ti2": "4 Zn (1 at 2.84, 1 at 2.87 and 2 at 2.89 Å), 8 Al (2 at 2.85, 1 at 2.86 and 5 at 2.88 Å) and 2 Ti at 2.92 and 2.94 Å", "Zn": "5 Al (3 at 2.44 to 2.45 and 2 at 2.89 to 2.93 Å) and 6 Ti at 2.84 to 2.89 Å", "Al1": "3 Zn (2 at 2.45 and 1 at 2.89 Å), 2 Al at 2.53 and 2.97 Å and 6 Ti (2 at 2.86 and 4 at 2.88 Å)", "Al2": "2 Zn at 2.44 and 2.93 Å, 3 Al (2 at 2.51 and 1 at 2.97 Å) and 6 Ti (4 at 2.85, 1 at 2.88 and 1 at 2.92 Å)"}, "shortest_distances_of_other_pairs_Å": {"Zn–Zn": 3.8}, "lowest_mixture_of_other_formulas": [{"formula": "Ti2Zn3Al3", "space_group": "Pmmm", "share_of_atoms": 0.444, "formation_energy_eV_per_atom": -0.397, "structure_is_from": "OQMD"}, {"formula": "Ti2ZnAl3", "space_group": "Cmmm", "share_of_atoms": 0.333, "formation_energy_eV_per_atom": -0.434, "structure_is_by_analogy": true}, {"formula": "TiAl", "space_group": "P4/mmm", "share_of_atoms": 0.222, "formation_energy_eV_per_atom": -0.444, "structure_is_from": "the Materials Project"}], "energy_above_that_mixture_meV_per_atom": 50}, "notes_on_the_results": {"notes": ["No lower state came from starting with parallel or opposed spins."]}, "run_times": {"relaxation_and_ground_state": ["The learned potential PET-MAD, first guess at the structure, which DFT may not use (9 atoms): 17 s on 4 vCPUs (AMD EPYC).", "r²SCAN single point, 3 runs (9 atoms): from 9 s (240 k-points, light settings) to 12 s (72 k-points, spin-polarised) on 4 vCPUs (AMD EPYC), summing to 31 s.", "r²SCAN single point, 9 runs: from 7 s (9 atoms, 240 k-points, spin-polarised, light settings) to 17 s (18 atoms, 120 k-points, spin-polarised, light settings) on 16 vCPUs (AMD EPYC), summing to 93 s.", "r²SCAN relaxation (9 atoms, 288 k-points, 5 steps): 8 s on 16 vCPUs (AMD EPYC).", "r²SCAN single point with band energies (9 atoms, 324 k-points, bands at 436 k-points): 12 s on 16 vCPUs (AMD EPYC).", "Together these used 33 vCPU-minutes."]}}